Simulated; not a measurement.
{"formula": "La2TiRh3Ge4", "space_group": "P-4m2", "property": "optical response and colour of a metal", "method": {"name": "r²SCAN", "program": "dft", "known_error": "In our tests on 21 metals, its reflectance near 633 nm missed the measured one by 4 percentage points in the median, but by 19 to 28 in copper, TiN and AuAl₂, and in an earlier test by 38 in VN."}, "notes": ["The spectrum is that of independent particles, without local fields or spin–orbit coupling. The free electrons' damping isn't calculated, but taken as 0.1 eV. The transitions between bands are smeared by 0.1 eV, and their lifetimes, which would smooth peaks and dips, are left out.", "A reflectance is a flat surface's at normal incidence, and the colour is that of its mirror reflection in daylight. They and ε are means over polarisations. The film is free-standing and has that mean ε, and the sunlight is AM1.5G. The sphere is far smaller than the wavelength, and a value for a range is a mean over photon energy.", "r²SCAN misplaces the f levels of La, so the transitions from or to them are unreliable.", "The lowest plasmon is taken as the first energy at which ε₁ rises through zero with an ε₂ under 2, or under 5 if that zero is sharp. The strongest peak of energy loss can lie far higher. Over 8 eV ε₁ often grazes zero, so the plasmon can be many eV wide, and another zero could have counted. Its energy hasn't been tested against measurement."], "structure": {"cell": {"a": 4.251, "c": 10.617}, "sites": [["La", "2g", 0, 0.5, 0.2598], ["Ti", "1a", 0, 0, 0], ["Rh", "1b", 0.5, 0.5, 0], ["Rh", "2g", 0, 0.5, 0.6197], ["Ge", "1c", 0.5, 0.5, 0.5], ["Ge", "1d", 0, 0, 0.5], ["Ge", "2g", 0, 0.5, 0.8587]], "relaxed_in": "r²SCAN", "starting_structure": "a calculated one from the Alexandria database"}, "values": {"unscreened_plasma_energy_of_free_electrons_eV": 3.62, "least_unscreened_plasma_energy_over_polarisations_eV": 2.07, "polarisation_of_plasmon_and_onset": "across c", "lowest_plasmon_eV": 15.41, "interband_onset_eV": null, "reflectance_percent": {"450 nm": 43, "550 nm": 47, "633 nm": 53, "650 nm": 54}, "permittivity_at_633_nm": {"ε1": -2.7, "ε2": 15}, "interband_ε2": {"0.5 eV": 56, "0.75 eV": 36, "1 eV": 27, "1.25 eV": 28, "1.5 eV": 27, "2 eV": 14, "3 eV": 10, "5 eV": 8.6}, "plasmonic_quality_−ε1/ε2_at_633_nm": 0.18, "colour_CIELAB": {"L*": 75, "a*": 1, "b*": 6, "C*": 6}, "sunlight_absorbed_by_an_opaque_piece_percent": 44, "daylight_through_a_10_nm_film_percent": 32, "width_of_hyperbolic_range_eV": 0.0, "absorption_of_a_small_sphere_in_water_um2_per_um3": {"400 to 700 nm": 20, "700 to 1350 nm": 5.7}, "mean_interband_ε2_from_800_to_2500_nm": 33}, "ground_state": {"method": "r²SCAN", "program": "dft", "energy_above_hull_meV_per_atom": 67, "magnetic_order": "none"}, "notes_on_the_results": {"notes": ["The free electrons' plasma energy is 3.62 eV (4.2 across c and 2.1 along c). The plasmon is given for light polarised across c, where the crystal conducts best. That polarisation's ε₁ first rises through zero at 2.19 eV, but with an ε₂ of 13 that is too damped to count as a plasmon. The lowest zero that is sharp, or has little loss, is the plasmon at 15.41 eV.", "For light polarised across c, the ε₂ of the transitions between bands is already over 1 at 0.3 eV, the lowest energy that is looked at, so no onset is given. A clear window, in which it stays under 1 just above the plasmon, is looked for only where the plasmon lies under 5 eV.", "At 633 nm, depending on the polarisation, it reflects 51% across c and 56% along c, a contrast of 4 points by the unrounded values.", "The absorption of a small sphere of it in water has no strong, clear peak between 0.5 and 5 eV, but rises to 52 μm² per μm³ by 5 eV. The sphere's plasmon needs ε₁ near −3.5 and a small ε₂.", "From 0.35 eV to 1.45 eV, ε₁ is negative for one polarisation and positive for another, and that is the widest of several such stretches. But to count as hyperbolic it has to be larger in size than ε₂ in both, and no such range is 0.05 eV wide. Within that stretch it comes nearest at 1.03 eV, where ε is −8.6 + 28i across c and 7.9 + 27i along c."]}, "run_times": {"this_property": ["r²SCAN single point with independent-particle optics (10 atoms, 294 k-points, 147-point k-mesh for the optics, 173 bands, k·p interpolation between the k-points): 85 s on 4 vCPUs (AMD EPYC)."]}}